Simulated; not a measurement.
{"formula": "Sr2AuP", "space_group": "P2_1/m", "property": "Bader charges", "method": {"name": "r²SCAN+rVV10, with Bader's analysis of the density", "program": "our DFT code", "known_error": "In our tests on over 100 crystals, our DFT code's and VASP's mean charges of an element differed by 0.01 e in the median, and by about 0.3 e at most, in perchlorates, where our DFT code's match a calculation with all the electrons."}, "notes": ["A Bader charge is not an oxidation state: in a salt it's usually smaller, and in an alloy it also counts how the atoms share the space.", "Our own script averages the atoms' charges, and gives any maximum of the density on a bond between two like atoms of a non-metal or metalloid to those atoms.", "The values leave out spin–orbit coupling."], "caution": "The crystal's structure or ground state is in some doubt; see the notes after the results.", "structure": {"cell": {"a": 6.126, "b": 4.659, "c": 8.18, "beta": 109.82}, "sites": [["Sr", "2e", 0.2263, 0.25, 0.4338], ["Sr", "2e", 0.2398, 0.25, 0.9323], ["Au", "2e", 0.6841, 0.25, 0.7945], ["P", "2e", 0.6745, 0.25, 0.295]], "relaxed_in": "r²SCAN+rVV10", "starting_structure": "a calculated one from the Alexandria database"}, "values": {"mean_charges_e": {"Sr": 1.41, "Au": -1.12, "P": -1.7}, "mean_basin_volumes_Å3": {"Sr": 19.6, "Au": 35.0, "P": 35.7}}, "ground_state": {"method": "r²SCAN+rVV10", "program": "our DFT code", "energy_above_hull_meV_per_atom": 37, "magnetic_order": "none"}, "notes_on_the_results": {"notes": ["The remaining notes are on the crystal's structure and ground state.", "An estimate puts this formula's other structure higher. It rests on a stored DFT result in our DFT code's r²SCAN, shifted by a fit to the scale of our DFT code's r²SCAN+rVV10. Only the shift depends on a structure that a learned potential relaxed.", "At its size, the gap in r²SCAN+rVV10 is typically 20 to 40% too narrow, by our tests, and can be under half the real one."]}, "run_times": {"this_property": ["Our DFT code, r²SCAN+rVV10 single point with Bader charges (8 atoms, 200 k-points): 24 s on 4 vCPUs (AMD EPYC)."]}}